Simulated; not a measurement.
{"what": "The least recoil energy that knocks H off a surface, as in sputtering and in the ion step of plasma atomic layer etching", "surface": "Si(110), with one H on each top Si atom, then modified (added HF: 1 in the cell, or 0.8 per nm²)", "kick": "It's given to the H atom, along the outward normal.", "series": "Other records change the material, its ending, the modifier, its coverage, the kicked atoms or the angle.", "method": "Born–Oppenheimer molecular dynamics in plane-wave PAW DFT, with r²SCAN in VASP, a cutoff of 400 eV and no dipole correction. It has a shifted 2×2 mesh, Gaussian smearing of 0.08 eV, whose free energy it follows, and the PAW files F, H and Si.", "search": "The kicked atoms are given one common velocity, and the rest start still, at 0 K. Velocity Verlet moves them on VASP's forces, with no thermostat and a time step that keeps each move under about 0.1 Å. As bonds stretch, the electrons are solved again from spin-polarised starts, and a lower state is taken. A trial near the threshold then goes back to about where that state became the lower. The energy that it still gains is added to the outward motion of the kicked atoms and their ligands. A trial ends once the leading atom has turned back, or has come clear, with whatever it carries, by 2.5 Å more than the covalent radii's sum and at least 4 Å, or by 0.8 Å less once it's over the whole slab and pulled by under 0.2 eV/Å. One that does neither in 1.6 ps or 700 steps, or that nears the slab's next image, counts as not leaving. One that is clear counts as leaving if it has energy to spare. That is its kinetic energy along the normal, less the binding that remains and the numerical drift of the total energy, of which a hot molecule, or one with atoms that weren't kicked, is charged only its rise's share. The binding comes from the slab and the fragment calculated apart, each neutral and as it stands. Kicks are tried until one that takes it off and one that doesn't lie within 6%. That assumes that a stronger kick never does less, which can fail where the atom runs into others or can take them with it. Where that seemed likely, a weaker kick was tried too.", "limits": "This is one site and one direction, and counts only the first flight. What leaves is taken to be neutral, and the electrons stay in their lowest state that was found. Their total spin is free to change, which a real flight may be too quick for, and would then cost more. There are no vibrations, which would spread the threshold, and no spin–orbit coupling, which would lower it for a heavy open-shell atom. It isn't the ion energy at which sputtering begins, since an ion passes on only part of its energy, and that has to be turned outwards.", "check_against_measurements": "Three thresholds in r²SCAN were checked against electron-beam damage. A threshold's largest part is the energy to free an atom, which was checked by 24 elements' cohesive energies, without zero-point or spin–orbit terms. In r²SCAN those are a mean of 0.36 eV (6%) off, and the differences between elements 0.51 eV (25%), of which 94% have the right sign. The three thresholds meet the marks that were set beforehand, but those differences miss theirs, of 20%, so a comparison between elemental solids is rough. Its bonds to other elements weren't checked.", "slab": "FH₂₅Si₆₀, over 125 Å². The slab was cut from the bulk crystal, with 5 atomic layers and an H-capped back. The lowest layer and its H are held. The modified layer is the lowest, in r²SCAN+rVV10 in our DFT code, of those that learned potentials proposed after 4,017 trial structures. A plasma leaves a layer that is less ordered, and often thicker. Its lattice is r²SCAN+rVV10's, from our DFT code. Its free atoms were relaxed in r²SCAN in VASP, to a largest force of 0.02 eV/Å.", "threshold_in_r²SCAN": {"eV": 3.9, "between_eV": [3.798, 4.007], "found": "as the middle of those two kicks, to within 2.7%", "the_H_leaves_just_above_it_as": "H", "ratio_to_the_frozen_removal_energy": 1.06}, "the_kicked_atoms": {"about": "In r²SCAN, before the kick. Bonds are judged by distance, up to 1.25 times the covalent radii's sum, but none is counted between a compound's cations, and only one for an H on a non-metal. Bader's charges scatter by about 0.1 e between like atoms, and divide a bond between the host's own atoms unreliably.", "kicked_mass_Da": 1.0, "depth_of_the_H_under_the_highest_atom_Å": 1.14, "bonds_to_the_rest_Å": {"H–Si": [1.49]}, "Bader_charges_e": {"the_kicked_H": -0.62, "mean_of_the_atoms_that_hold_it": {"Si": 1.35}}, "the_slab's_gap_on_these_k_points_eV": 2.13}, "frozen_removal_energy": {"about": "The energy to take the kicked atoms far away with every atom frozen, theirs and the slab's, as single points on the r²SCAN structure. The slab and the free atoms are each neutral, and each the lowest that a few starting spins led to. The other methods start from r²SCAN's electronic states, and only rVV10 has long-range dispersion. Nothing relaxes, so it's more than a desorption energy.", "eV": {"r²SCAN": 3.69, "r²SCAN+rVV10": 3.71, "PBEsol": 3.67, "RPBE": 3.51, "HSE06": 3.67}, "the_methods": "agree that it costs energy", "spread_eV": 0.2, "spread_%_of_r²SCAN's": 5.4, "moments_in_r²SCAN_μB": {"free H": 1, "the slab that is left": 1.0}}, "trials_in_r²SCAN": [{"kick_eV": 3.798, "outcome": "the H turned back", "after_fs": 28, "steps_calculated": 37, "highest_rise_Å": 2.17, "gained_by_changes_of_spin_state_eV": 0.04, "drift_of_the_total_energy_%_of_the_kick": -0.1}, {"kick_eV": 4.007, "outcome": "H leaves", "after_fs": 42, "steps_calculated": 50, "highest_rise_Å": 3.41, "kinetic_energy_along_the_normal_eV": 0.05, "binding_that_remains_eV": 0.03, "spare_eV": 0.02, "gained_by_changes_of_spin_state_eV": 0.01, "drift_of_the_total_energy_%_of_the_kick": -0.1}, {"kick_eV": 5.465, "outcome": "H leaves", "after_fs": 18, "steps_calculated": 47, "highest_rise_Å": 3.81, "kinetic_energy_along_the_normal_eV": 1.66, "binding_that_remains_eV": 0.01, "spare_eV": 1.65, "gained_by_changes_of_spin_state_eV": 0.03, "drift_of_the_total_energy_%_of_the_kick": -0.1}], "the_slowest_flight_that_left": {"about": "In r²SCAN, after the kick of 4.007 eV. The rise, the kinetic energy and the pull are along the normal, for the centre of mass of the kicked atoms with any ligands that hung on them, less any that have broken away. Their moment is that within the PAW spheres, which hold only part of it.", "columns": ["fs", "rise_Å", "kinetic_energy_eV", "the_cell's_potential_energy_eV", "pull_back_eV_per_Å", "moment_μB"], "rows": [[1.98, 0.54, 3.51, 0.49, 1.89, 0.0], [4.24, 1.06, 2.19, 1.73, 2.88, 0.0], [7.33, 1.57, 0.84, 3.0, 1.84, 0.23], [12.41, 2.06, 0.31, 3.52, 0.55, 0.34], [20.51, 2.57, 0.15, 3.69, 0.19, 0.37], [31.01, 3.05, 0.08, 3.79, 0.11, 0.38]], "hardest_pull_eV_per_Å": 2.89, "at_a_rise_of_Å": 1.15, "as_H_comes_clear": {"angle_from_the_normal_deg": 21, "kinetic_energy_of_its_sideways_motion_eV": 0.01, "kinetic_energy_of_the_slab_eV": 0.11, "largest_move_of_an_atom_of_the_slab_Å": 0.28}}, "least_energy_of_a_particle_that_could_give_the_kick": {"about": "By the kinematics of one elastic head-on collision, from the r²SCAN threshold. They hold only for one direct hit from behind the atom, as by an electron that has crossed a thin foil, and aren't thresholds for a plasma's ions.", "an_ion_eV": {"He": 6.07, "Ne": 21.5, "Ar": 40.6, "Kr": 83.1, "Xe": 129.0}, "an_electron_keV": 1.79}, "tests_of_the_method": {"The frozen removal energy in r²SCAN on a Γ-centred 3×3 mesh": {"eV": 3.69, "difference_eV": 0.0, "difference_%": 0.0}}, "structure": {"about": "In Å, with atoms counted from 0.", "cell": [[11.531, 0.0, 0.0], [0.0, 10.872, 0.0], [0.0, 0.0, 25.4]], "symbols": ["Si", "Si", "Si", "Si", "Si", "Si", "Si", "Si", "Si", "Si", "Si", "Si", "H", "H", "H", "H", "H", "H", "H", "H", "H", "H", "H", "H", "Si", "Si", "Si", "Si", "Si", "Si", "Si", "Si", "Si", "Si", "Si", "Si", "Si", "Si", "Si", "Si", "Si", "Si", "Si", "Si", "Si", "Si", "Si", "Si", "Si", "Si", "Si", "Si", "Si", "Si", "Si", "Si", "Si", "Si", "Si", "Si", "Si", "Si", "Si", "Si", "Si", "Si", "Si", "Si", "Si", "Si", "Si", "Si", "H", "H", "H", "H", "H", "H", "H", "H", "H", "H", "H", "H", "F", "H"], "positions": [[9.609, 4.077, 3.214], [9.609, 9.513, 3.214], [1.922, 4.077, 3.214], [1.922, 9.513, 3.214], [5.766, 4.077, 3.214], [5.766, 9.513, 3.214], [7.687, 0.0, 3.214], [7.687, 5.436, 3.214], [0.0, 0.0, 3.214], [0.0, 5.436, 3.214], [3.844, 0.0, 3.214], [3.844, 5.436, 3.214], [9.609, 3.203, 2.0], [9.609, 8.639, 2.0], [1.922, 3.203, 2.0], [1.922, 8.639, 2.0], [5.766, 3.203, 2.0], [5.766, 8.639, 2.0], [7.687, 0.874, 2.0], [7.687, 6.31, 2.0], [0.0, 0.874, 2.0], [0.0, 6.31, 2.0], [3.844, 0.874, 2.0], [3.844, 6.31, 2.0], [0.0, 6.794, 5.133], [-0.002, 1.357, 5.128], [3.847, 6.795, 5.133], [3.849, 1.357, 5.127], [7.689, 6.793, 5.129], [7.688, 1.358, 5.129], [9.609, 2.718, 5.129], [9.608, 8.154, 5.128], [1.924, 2.71, 5.113], [1.924, 8.15, 5.125], [5.767, 2.72, 5.129], [5.769, 8.154, 5.128], [1.923, 9.508, 7.044], [1.922, 4.079, 7.014], [5.775, 9.51, 7.05], [5.766, 4.083, 7.048], [9.607, 9.508, 7.051], [9.612, 4.076, 7.05], [0.001, 5.435, 7.056], [-0.001, -0.009, 7.043], [3.842, 5.436, 7.057], [3.849, -0.011, 7.041], [7.691, 5.438, 7.053], [7.692, 0.008, 7.055], [3.859, 1.342, 8.962], [3.834, 6.79, 8.984], [7.689, 1.384, 8.969], [7.689, 6.789, 8.981], [-0.008, 1.341, 8.965], [0.011, 6.789, 8.982], [1.924, 8.157, 8.967], [1.925, 2.666, 8.876], [5.764, 8.15, 8.973], [5.756, 2.731, 8.97], [9.614, 8.149, 8.974], [9.624, 2.726, 8.973], [5.739, 4.086, 10.891], [5.774, 9.536, 10.874], [9.635, 4.082, 10.892], [9.602, 9.534, 10.876], [1.915, 4.881, 12.018], [1.922, 9.513, 10.882], [3.84, 10.859, 10.88], [3.94, 5.601, 11.016], [7.689, 10.883, 10.865], [7.688, 5.402, 10.881], [0.004, 10.858, 10.884], [-0.101, 5.599, 11.01], [5.754, 3.206, 12.096], [5.801, 8.692, 12.103], [9.625, 3.204, 12.099], [9.577, 8.69, 12.104], [1.925, 3.428, 12.324], [1.924, 8.632, 12.088], [4.395, 6.632, 11.998], [7.691, 0.872, 12.086], [7.691, 6.269, 12.096], [-0.548, 6.63, 11.997], [3.836, 11.742, 12.084], [11.542, 11.742, 12.087], [1.882, 5.619, 13.464], [1.925, 3.576, 10.065]], "held_atoms": [0, 1, 2, 3, 4, 5, 6, 7, 8, 9, 10, 11, 12, 13, 14, 15, 16, 17, 18, 19, 20, 21, 22, 23], "kicked_atoms": [76], "direction_of_the_kick": [0, 0, 1], "moves_of_over_0.2_Å_by_the_end_of_the_trial_at_4.007_eV": {"Si 64": [0.0, -0.07, 0.19], "H 76": [0.07, 0.18, 3.41], "F 84": [-0.01, 0.28, -0.04]}}, "run_times": ["r²SCAN relaxation in VASP (86 atoms): 552 s on 32 vCPUs (Intel Xeon).", "single point in VASP (r²SCAN), 6 runs (85 to 86 atoms): 82 to 447 s each on 32 vCPUs (AMD EPYC, Intel Xeon).", "single points of a free atom or molecule in VASP, in several spin states (r²SCAN) (1 atoms): 19 s on 16 vCPUs (Intel Xeon).", "a leg of a r²SCAN trajectory in VASP, 3 runs (86 atoms): 2,020 to 2,602 s each on 32 vCPUs (AMD EPYC).", "single points in VASP (r²SCAN, r²SCAN+rVV10, PBEsol, RPBE), 2 runs (85 to 86 atoms): 151 to 399 s each on 32 vCPUs (AMD EPYC).", "single points of a free atom or molecule in VASP, in several spin states (r²SCAN, r²SCAN+rVV10, PBEsol, RPBE) (1 atoms): 44 s on 16 vCPUs (Intel Xeon).", "r²SCAN single point in VASP, with Bader's charges by critic2 (86 atoms): 98 s on 32 vCPUs (Intel Xeon).", "single points in VASP (r²SCAN, HSE06), 2 runs (85 to 86 atoms): 628 to 1,450 s each on 32 vCPUs (AMD EPYC).", "single points of a free atom or molecule in VASP, in several spin states (r²SCAN, HSE06) (1 atoms): 64 s on 16 vCPUs (AMD EPYC)."]}